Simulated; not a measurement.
{"subject": "Diffusion of one Rh adatom at a B step (with a triangular microfacet) of Au(111)", "series": ["Adatoms at a B step (with a triangular microfacet) of Au(111), in which the adatom changes", "Rh adatoms at a B step (with a triangular microfacet) of metals' close-packed faces, in which the substrate's metal changes"], "substrate": "The cell has Au₉₆ and one adatom, in 11.60 × 13.60 Å at 90°, and is 25.6 Å high. It was cut from the fcc crystal (a = 4.101 Å in r²SCAN+rVV10), with close-packed rows along x, and its lowest 48 atoms are held. The slab is the vicinal (3 3 2) face, whose straight steps have no kinks and lie only five or six rows apart. The clean slab was relaxed in each semilocal method, also from one random shake, which found nothing lower by over 0.02 eV. No other reconstruction was tried, whatever the real face does.", "method": {"r²SCAN+rVV10": "Plane-wave PAW in the DFT code, with a cutoff of 450 eV (the middle of a smooth one), 3 × 3 k-points centred on Γ, Gaussian smearing of 0.15 eV extrapolated to zero, and a dipole correction. Spin is collinear, with a free moment. Each site and saddle is converged to 0.03 eV/Å on DFT's own forces, and each saddle's DFT curvature along its path is negative or nearly zero, unless a doubt says otherwise. Forces had an SCF tolerance of 1e-6 eV an atom, which is looser than the default. Each energy had the default, and the program's search for lower electronic states.", "PBEsol": "Converged in the same way at its own lattice constant (-0.4%), with a cutoff of 420 eV. Its points began at r²SCAN+rVV10's, and it had no search of its own for other sites or paths.", "RPBE": "Converged in the same way at its own lattice constant (+2.4%), with a cutoff of 420 eV. r²SCAN+rVV10's points didn't give its barriers, so it had a search of its own, from those paths.", "search": "The learned potential PET-MAD-S v1.6.0, corrected to this case's 40 r²SCAN+rVV10 points, proposed the structures. From 19 unlike places it found 8 sites and traced 11 paths between sites, and 4 exchanges with one surface atom, of which DFT followed the lowest if it came within about 0.6 eV of the hops. Every energy here is DFT's, but which sites a saddle joins, and the stability of each point in other directions, rest on that corrected potential.", "left_out": "The energies have no zero-point or thermal part, and no spin–orbit coupling. The cell is neutral, and the surface has no defects but those named."}, "known_errors": ["Against 5 measured barriers along steps, r²SCAN+rVV10's median error is 35% (0.27 eV), and against 10 measured Ehrlich–Schwoebel barriers it is 0.15 eV (120% of their mean size), with 0.68 eV the worst. PBEsol's are 39% and 136%, and RPBE's 30% and 98%. Always guessing the median measured value would err by 18% and 0.05 eV (44%), so both miss our marks. It was noticed afterwards that one measured descent probably counts from a trap at the step's brink. Counted so, r²SCAN+rVV10's median error falls to 0.10 eV (85%), which still misses. Real steps have kinks, at which descent can be easier. On flat faces, mostly of metals, r²SCAN+rVV10's barriers have a median error of 26% against 87 measurements, which misses our mark of 20%.", "Against 26 measured adsorption energies of metal atoms, nearly all on metals, r²SCAN+rVV10's median error is 26% (0.53 eV; always guessing the measured median gives 15%), and it binds too strongly in 21. That misses our mark of 10%.", "A harder search from other starts, begun on another potential, was made for 7 random cases of this sort (1 slower one had not ended, and may do worse). It changed none of 27 barriers by over 0.03 eV, and 1 more had a value in only one of the searches. Rearranged structures are only met by chance, and it met one over 0.1 eV below the usual search's lowest in none of those cases.", "In 4 random cases at steps, one more layer with a finer k-mesh and more vacuum changed barriers by a mean of 0.02 eV (4% of their mean size) and at most 0.05 eV, and adsorption energies by a mean of 0.01 eV (1% or less of their mean size) and at most 0.01 eV. It changed one case's Ehrlich–Schwoebel barriers by more, from +0.09 to -0.06 eV by a hop, and from -0.07 to -0.16 by exchange. Wider terraces weren't tried. "], "meanings": "An adsorption energy is from the clean slab and the free atom, and is negative where the atom binds. The terrace's hop runs along the step, between the first and second rows behind the edge's own. A barrier for descending counts from the lowest site at the brink, or from the terrace's if the brink has none. An Ehrlich–Schwoebel barrier is the descent's saddle less that of the terrace's hop. In an exchange the adatom takes the place of an atom of the edge, and pushes it out to the step's foot. Exchange on the terrace and along the foot isn't covered, though on some (100) faces it is the terrace's easier move.", "doubts": ["Some of these results are doubtful; see the notes after them."], "energies_eV": {"barrier for hopping on the terrace": {"r²SCAN+rVV10": 0.114, "PBEsol": 0.139, "RPBE": 0.159}, "barrier for hopping along the step's foot": {"r²SCAN+rVV10": 0.49, "PBEsol": 0.602}, "barrier for descending by a hop": {"r²SCAN+rVV10": 0.548, "PBEsol": 0.809}, "Ehrlich–Schwoebel barrier, by a hop": {"r²SCAN+rVV10": 0.375}, "barrier for descending by exchange": {"r²SCAN+rVV10": 0.061, "PBEsol": 0.167}, "Ehrlich–Schwoebel barrier, by exchange": {"r²SCAN+rVV10": -0.113}, "energy at the step's foot, from the terrace": {"r²SCAN+rVV10": -0.916}, "adsorption energy at the step's foot": {"r²SCAN+rVV10": -4.036, "PBEsol": -4.804}}, "not_found": ["RPBE has no barrier for hopping along the step's foot, as its search found no stable site or no path for that.", "RPBE has no barrier for descending by a hop, as its search found no stable site or no path for that.", "The adsorption energy in the rearranged structure isn't given in r²SCAN+rVV10, as a structure that it uses has a whole endless row of the surface slid along, which only so small a cell allows."], "agreement_between_methods": ["The barrier for hopping along the step's foot spans 0.112 eV among these 2 methods, or 21% of their mean size.", "The adsorption energy at the step's foot spans 0.768 eV among these 2 methods, or 17% of their mean size.", "Of descent by a hop and descent by exchange, descent by exchange is lower in r²SCAN+rVV10 and PBEsol.", "They agree on the sign of each energy that more than one of them gives."], "rates_per_second": {"about": "At 25, 100, 250 and 400 °C, for crossing one copy of that saddle from the site that its barrier counts from, by transition-state theory with no tunnelling or recrossing. Every method takes r²SCAN+rVV10's prefactors, which treat the adatom alone, on a held slab, as a quantum harmonic oscillator. The prefactors haven't been checked against measurements, and an error of 0.1 eV in a barrier changes a rate 49-fold at 25 °C and 5.6-fold at 400 °C.", "hopping on the terrace": {"prefactor": "2.0e12, 2.0e12, 2.0e12, 2.0e12 (from vibrations of 1.8, 3.5 and 4.5 THz at the site, and 3.3 and 4.5 THz across the saddle)", "note": "The barrier is under 3 kT from 250 °C in r²SCAN+rVV10, and from 400 °C in PBEsol and RPBE. The motion is then no longer by separate hops, and the rate is only a scale.", "r²SCAN+rVV10": "2.3e10, 5.7e10, 1.6e11, 2.7e11", "PBEsol": "8.8e9, 2.6e10, 9.0e10, 1.8e11", "RPBE": "4.0e9, 1.4e10, 5.8e10, 1.3e11", "fastest_over_slowest": "5.8, 4.1, 2.7, 2.2"}, "hopping along the step's foot": {"prefactor": "2.4e12, 2.4e12, 2.4e12, 2.4e12 (from vibrations of 2.5, 3.9 and 4.4 THz at the site, and 3.9 and 4.7 THz across the saddle)", "r²SCAN+rVV10": "1.2e4, 5.7e5, 4.5e7, 5.1e8", "PBEsol": "1.6e2, 1.8e4, 3.8e6, 7.4e7", "fastest_over_slowest": "78, 33, 12, 6.9"}, "descending by a hop": {"prefactor": "2.7e12, 2.7e12, 2.7e12, 2.7e12 (from vibrations of 2.8, 3.1 and 4.8 THz at the site, and 3.5 and 4.3 THz across the saddle)", "r²SCAN+rVV10": "1.5e3, 1.1e5, 1.4e7, 2.1e8", "PBEsol": "5.7e-2, 3.2e1, 4.3e4, 2.3e6", "fastest_over_slowest": "2.6e4, 3.4e3, 3.3e2, 90"}, "descending by exchange": {"prefactor": "2.0e12, 2.0e12, 2.0e12, 2.0e12 (assumed to be that for hopping on the terrace, so these rates may be tenfold off or more)", "note": "The barrier is under 3 kT from 25 °C in r²SCAN+rVV10, and from 400 °C in PBEsol. The motion is then no longer by separate hops, and the rate is only a scale.", "r²SCAN+rVV10": "1.8e11, 2.9e11, 5.1e11, 6.8e11", "PBEsol": "3.0e9, 1.1e10, 4.8e10, 1.1e11", "fastest_over_slowest": "62, 27, 10, 6.2"}}, "sites_and_saddles_in_r²SCAN+rVV10": {"terrace site": {"nearest_neighbours_A": "2 Au at 2.58, 1 Au at 2.77, 1 Au at 2.95", "distance_beyond_the_edge's_row_A": -5.03, "height_over_the_edge's_row_A": 2.04, "most_displaced_atom_of_the_slab": "Au, by 0.30 Å", "adatom's_Bader_charge_e": 0.25, "adatom's_Hirshfeld_moment_muB": 1.43, "cell's_moment_muB": 1.53, "change_in_the_work_function_eV": -0.3, "atoms_around_the_adatom_A": "Rh 0.00 0.00 0.00; Au 1.65 0.55 -1.90; Au -1.65 0.55 -1.90; Au 0.00 -1.84 -2.06; Au 0.00 2.72 -1.14; Au -2.93 -1.90 -2.23; Au 2.93 -1.90 -2.23"}, "saddle on the terrace": {"energy_over_the_terrace_site_eV": 0.114, "nearest_neighbours_A": "1 Au at 2.59, 1 Au at 2.60, 1 Au at 2.73", "distance_beyond_the_edge's_row_A": -3.83, "height_over_the_edge's_row_A": 2.08, "most_displaced_atom_of_the_slab": "Au, by 0.24 Å", "adatom's_Bader_charge_e": 0.27, "adatom's_Hirshfeld_moment_muB": 1.54, "cell's_moment_muB": 1.61, "change_in_the_work_function_eV": -0.34, "adatom's_rough_share_of_the_motion_along_the_path": 0.63, "atoms_around_the_adatom_A": "Rh 0.00 0.00 0.00; Au -1.19 -0.74 -2.17; Au 0.50 1.91 -1.69; Au 1.83 -0.64 -1.93; Au -2.43 1.67 -1.47; Au 0.37 -3.04 -2.44; Au 3.34 1.76 -1.59"}, "site at the brink": {"energy_over_the_terrace_site_eV": -0.059, "nearest_neighbours_A": "1 Au at 2.58, 2 Au at 2.60", "distance_beyond_the_edge's_row_A": -0.68, "height_over_the_edge's_row_A": 1.97, "most_displaced_atom_of_the_slab": "Au, by 0.15 Å", "adatom's_Bader_charge_e": 0.21, "adatom's_Hirshfeld_moment_muB": 1.33, "cell's_moment_muB": 1.45, "change_in_the_work_function_eV": -0.32, "atoms_around_the_adatom_A": "Rh 0.00 0.00 0.00; Au -0.01 -1.46 -2.12; Au 1.54 1.12 -1.77; Au -1.55 1.12 -1.77; Au 2.88 -1.38 -2.04; Au -2.90 -1.39 -2.04"}, "saddle of the descent by a hop": {"energy_over_the_terrace_site_eV": 0.489, "nearest_neighbours_A": "2 Au at 2.55", "distance_beyond_the_edge's_row_A": 1.0, "height_over_the_edge's_row_A": 1.79, "most_displaced_atom_of_the_slab": "Au, by 0.17 Å", "adatom's_Bader_charge_e": 0.25, "adatom's_Hirshfeld_moment_muB": 1.65, "cell's_moment_muB": 1.69, "change_in_the_work_function_eV": -0.36, "adatom's_rough_share_of_the_motion_along_the_path": 0.93, "atoms_around_the_adatom_A": "Rh 0.00 0.00 0.00; Au -1.61 -0.67 -1.87; Au 1.61 -0.67 -1.87; Au 0.00 -3.02 -2.17; Au 0.00 0.92 -3.68; Au -2.93 -3.10 -2.19; Au 2.93 -3.10 -2.19"}, "saddle of the descent by exchange": {"energy_over_the_terrace_site_eV": 0.001, "nearest_neighbours_A": "1 Au at 2.54, 1 Au at 2.60, 1 Au at 2.70, 1 Au at 2.84", "distance_beyond_the_edge's_row_A": -0.84, "height_over_the_edge's_row_A": 1.66, "most_displaced_atom_of_the_slab": "Au, by 0.91 Å, with its neighbours 1 Rh at 2.54, 1 Au at 2.65, 1 Au at 2.71, 1 Au at 2.80, 1 Au at 2.92 Å", "adatom's_Bader_charge_e": 0.23, "adatom's_Hirshfeld_moment_muB": 1.4, "cell's_moment_muB": 1.53, "change_in_the_work_function_eV": -0.21, "adatom's_rough_share_of_the_motion_along_the_path": 0.29, "atoms_around_the_adatom_A": "Rh 0.00 0.00 0.00; Au -0.49 2.02 -1.46; Au 1.20 -1.50 -1.75; Au -1.69 -1.32 -1.64; Au 2.26 1.04 -1.36; Au -3.14 1.10 -1.43; Au -0.33 0.20 -3.87"}, "site at the step's foot": {"energy_over_the_terrace_site_eV": -0.916, "nearest_neighbours_A": "1 Au at 2.57, 2 Au at 2.72, 2 Au at 2.73", "distance_beyond_the_edge's_row_A": 2.38, "height_over_the_edge's_row_A": -0.22, "most_displaced_atom_of_the_slab": "Au, by 0.46 Å", "adatom's_Bader_charge_e": 0.19, "adatom's_Hirshfeld_moment_muB": 1.08, "cell's_moment_muB": 1.19, "change_in_the_work_function_eV": -0.06, "atoms_around_the_adatom_A": "Rh 0.00 0.00 0.00; Au 0.00 -0.94 -2.40; Au -1.45 -2.30 -0.14; Au 1.46 -2.30 -0.13; Au 1.46 1.68 -1.58; Au -1.46 1.68 -1.58; Au -2.91 -0.71 -2.00; Au 2.91 -0.71 -2.00"}, "saddle along the step's foot": {"energy_over_the_terrace_site_eV": -0.426, "nearest_neighbours_A": "1 Au at 2.58, 1 Au at 2.63, 2 Au at 2.74", "distance_beyond_the_edge's_row_A": 2.33, "height_over_the_edge's_row_A": -0.07, "most_displaced_atom_of_the_slab": "Au, by 0.31 Å", "adatom's_Bader_charge_e": 0.25, "adatom's_Hirshfeld_moment_muB": 1.42, "cell's_moment_muB": 1.5, "change_in_the_work_function_eV": -0.12, "adatom's_rough_share_of_the_motion_along_the_path": 0.77, "atoms_around_the_adatom_A": "Rh 0.00 0.00 0.00; Au 0.00 -2.57 -0.17; Au 0.00 1.82 -1.90; Au 1.46 -0.73 -2.20; Au -1.46 -0.73 -2.20; Au 2.86 -2.34 -0.30; Au -2.86 -2.34 -0.30; Au -2.90 1.72 -1.81; Au 2.90 1.72 -1.81"}, "rearranged structure": {"energy_over_the_terrace_site_eV": -1.344, "nearest_neighbours_A": "1 Au at 2.61, 2 Au at 2.69, 1 Au at 2.73, 2 Au at 2.84, 1 Au at 2.87, 1 Au at 2.88, 2 Au at 3.04", "distance_beyond_the_edge's_row_A": 3.23, "height_over_the_edge's_row_A": -2.14, "most_displaced_atom_of_the_slab": "Au, by 1.80 Å, with its neighbours 2 Au at 2.73, 1 Au at 2.77, 1 Au at 2.80, 1 Au at 2.82, 1 Rh at 2.84, 2 Au at 2.96, 1 Au at 3.01 Å", "adatom's_Bader_charge_e": 0.13, "adatom's_Hirshfeld_moment_muB": 0.0, "change_in_the_work_function_eV": 0.13, "atoms_around_the_adatom_A": "Rh 0.00 0.00 0.00; Au -0.01 -2.48 -0.81; Au 1.43 2.23 0.43; Au -1.44 2.23 0.43; Au 0.00 1.64 -2.19; Au 2.84 -0.11 -0.01; Au -2.84 -0.11 -0.01; Au 1.49 -2.02 1.40; Au -1.49 -2.02 1.41; Au 1.46 -0.80 -2.54; Au -1.46 -0.80 -2.54; Au 2.92 1.65 -2.21; Au -2.92 1.65 -2.21"}}, "clean_surface": {"work_function_eV": {"r²SCAN+rVV10": 5.19, "PBEsol": 5.21, "RPBE": 4.96}}, "free_atom": {"moment_muB": {"r²SCAN+rVV10": 3.0, "PBEsol": 3.0, "RPBE": 3.0}}, "notes_on_the_results": {"doubts": ["The search met a structure in which the atom has gone beneath the surface, or displaced or reacted with its atoms, and which is 0.43 eV lower in r²SCAN+rVV10. So any barriers are those of a metastable adatom, and the barrier to that structure, which wasn't calculated, may be lower.", "At the rearranged structure an atom far from the adatom has moved by 1.6 Å, so its energy probably depends on the cell's size.", "The methods give the adatom unlike spins at its lowest site, with 1.1 μB in r²SCAN+rVV10 and 0.0 μB in PBEsol."]}, "run_times": ["r²SCAN+rVV10 relaxation of a bulk metal in the DFT code (1 atoms): 8 s on 8 vCPUs (AMD EPYC).", "r²SCAN+rVV10 relaxation of a clean slab (96 atoms): 1,033 s on 16 vCPUs (Intel Xeon).", "search for sites and paths on the learned potential PET-MAD-S v1.6.0 (97 atoms): 528 s on 8 vCPUs (Intel Xeon).", "r²SCAN+rVV10 single points that steer the search in the DFT code, 8 runs (97 atoms): 26 to 45 s each on one H100.", "search for sites and paths on the learned potential PET-MAD-S v1.6.0, corrected to the DFT points so far, 9 runs (97 atoms): 152 to 810 s each on 8 vCPUs (AMD EPYC, Intel Xeon).", "r²SCAN+rVV10 points that settle a minimum, and its search for lower states, in the DFT code, 5 runs (97 atoms): 59 to 93 s each on one H100.", "r²SCAN+rVV10 points that settle a saddle, and its search for lower states, in the DFT code, 5 runs (97 atoms): 80 to 231 s each on one H100.", "r²SCAN+rVV10 single point of a clean slab, with the search for lower states, in the DFT code (96 atoms): 1,670 s on 16 vCPUs (Intel Xeon).", "r²SCAN+rVV10 states of a free atom in the DFT code (1 atoms): 35 s on 8 vCPUs (AMD EPYC).", "r²SCAN+rVV10 single points for the adatom's vibrations in the DFT code, 6 runs (97 atoms): 70 to 122 s each on one H100.", "PBEsol relaxation of a bulk metal in the DFT code (1 atoms): 7 s on 8 vCPUs (AMD EPYC).", "PBEsol relaxation of a clean slab, 2 runs (96 atoms): 101 to 1,015 s each on 16 vCPUs (Intel Xeon, Intel Xeon 6975P-C).", "PBEsol single point of a clean slab, with the search for lower states, in the DFT code (96 atoms): 1,478 s on 16 vCPUs (Intel Xeon).", "PBEsol states of a free atom in the DFT code (1 atoms): 15 s on 8 vCPUs (AMD EPYC).", "PBEsol points that settle a minimum, and its search for lower states, in the DFT code, 3 runs (97 atoms): 38 to 55 s each on one H100.", "PBEsol points that settle a saddle, and its search for lower states, in the DFT code, 5 runs (97 atoms): 47 to 56 s each on one H100.", "RPBE relaxation of a bulk metal in the DFT code (1 atoms): 7 s on 8 vCPUs (AMD EPYC).", "RPBE relaxation of a clean slab, 2 runs (96 atoms): 78 to 1,030 s each on 16 vCPUs (AMD EPYC, Intel Xeon Platinum 8488C).", "RPBE single point of a clean slab, with the search for lower states, in the DFT code (96 atoms): 596 s on 16 vCPUs (Intel Xeon).", "RPBE states of a free atom in the DFT code (1 atoms): 13 s on 8 vCPUs (AMD EPYC).", "RPBE points that settle a minimum, and its search for lower states, in the DFT code, 5 runs (97 atoms): 40 to 87 s each on one H100.", "RPBE points that settle a saddle, and its search for lower states, in the DFT code, 5 runs (97 atoms): 46 to 83 s each on one H100.", "RPBE single points that steer the search in the DFT code, 4 runs (97 atoms): 14 to 20 s each on one H100."]}